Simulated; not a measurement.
{"formula": "CaLaGa3S7", "space_group": "P2_1", "property": "band gap", "method": {"name": "HSE06, without phonons or spin–orbit coupling, but for the values that name the coupling", "program": "dft", "known_error": "In our tests on 150 semiconductors to which it gave 1 to 4 eV, HSE06 missed the measured gap by 0.3 eV on average, and was up to about 1 eV too narrow in ionic ones."}, "structure": {"cell": {"a": 6.238, "b": 9.572, "c": 9.63, "beta": 88.98}, "sites": [["Ca", "2a", 0.0386, 0, 0.4218], ["La", "2a", -0.0022, 0.2984, 0.1021], ["Ga", "2a", 0.4534, 0.4969, 0.8986], ["Ga", "2a", 0.4632, 0.7924, 0.5996], ["Ga", "2a", 0.5077, 0.1473, 0.7578], ["S", "2a", 0.184, 0.292, 0.3908], ["S", "2a", 0.1927, 0.0032, 0.1079], ["S", "2a", 0.276, 0.9823, 0.683], ["S", "2a", 0.2497, 0.5739, 0.0856], ["S", "2a", 0.2729, 0.2959, 0.8565], ["S", "2a", 0.2773, 0.7439, 0.4042], ["S", "2a", 0.2954, 0.623, 0.7284]], "relaxed_in": "r²SCAN", "starting_structure": "a calculated one from the Materials Project"}, "values": {"band_gap_eV": 3.33, "gap_type": "direct", "valence_top_at": "Γ", "conduction_bottom_at": "Γ", "least_direct_gap_eV": 3.33, "band_gap_with_spin_orbit_eV": 3.32}, "ground_state": {"method": "r²SCAN", "program": "dft", "energy_above_hull_meV_per_atom": 13, "band_gap_eV": 2.7, "magnetic_order": "none"}, "notes_on_the_results": {"notes": ["The gap with spin–orbit coupling is HSE06's, less the 0.01 eV that the coupling takes from the gap in r²SCAN on this structure."]}, "run_times": {"this_property": ["HSE06 single point with band energies (24 atoms, 16 k-points, bands at 4 k-points): 38 s on 32 vCPUs (AMD EPYC).", "r²SCAN+SOC single point with band energies (24 atoms, 16 k-points, with a search for the band edges over many further k-points): 2.9 min on 16 vCPUs (AMD EPYC).", "Together these used 67 vCPU-minutes.", "Of these, the runs added for a study of the band edges with spin–orbit coupling (methods run: r²SCAN+SOC) used 46 vCPU-minutes.", "A calculation may also rest on runs that weren't added for it."]}}